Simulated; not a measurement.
{"film": "amorphous In₂O₃", "defect": "one added F", "series": "Added F atoms in amorphous In₂O₃, from site to site", "method": "Plane-wave PAW DFT in our DFT code, at the one k-point (¼, ¼, ¼) and at the film's own fixed lattice. r²SCAN found the structures, with the middle of a smooth cutoff at 330 eV in the searches and then at 540 eV. HSE06, DD-PBE0 and HISS are single points at those structures, at 510 eV. DD-PBE0 has 1/ε∞ = 0.243 of exact exchange, by the film's calculated ε∞, and HISS is a double range-separated hybrid. An even number of electrons was relaxed without spin, and then tested for a lower magnetic state in r²SCAN, but not in the hybrids. \"HSE06, relaxed\" is no single point, but has each structure converged again in HSE06. At each charge DFT relaxed starting structures about the site. Where a first round of those gave a form of the wanted sort, with an even number of electrons, a learned potential proposed more. The lowest form of that sort was taken, which needn't be the lowest in the cell. Where hops were searched, it then settled, step by step, into any lower minimum that it reaches with its charge kept, either over less than 0.2 eV or, if that minimum is no hop away, by a way no higher than its lowest hop. The film wasn't annealed about it. Only the ion F⁻ was searched, between the film's atoms or in the place of an O that it pushes out. The first starts lay within about 3.5 Å of the chosen O, and were followed wherever they relaxed to. A formation energy has the Fermi level at the same method's conduction edge, counts F from ½F₂ at rest, and has Kumagai and Oba's correction for a charge's images. The edges are from a 2×2×2 mesh through Γ. Electrons that spread over more than a quarter of the atoms are the band's, and give no value. Atoms' charges and spins, lengths and harmonic wavenumbers are r²SCAN's, the last with all but the defect's own atoms held. A free energy adds the ideal gases, those atoms' modes and an O₂'s spin states, less the chosen O's three modes for each O of the film that those atoms include or replace, and no other change in the film's vibrations or edges. To see whether the glass itself had relaxed, each of r²SCAN's forms was undone and relaxed, which can miss a gain. A form one hop away wasn't, and may include one. It's the end of a hop that was recorded, and others may end lower. In, Ga and Zn count as bonded to O, F or N within 2.65, 2.35 and 2.5 Å, and to Cl within 0.35 more. Two anions are bonded within 2.1 Å, or 2.3 with Cl. A metal's count of O leaves out an added O₂. Its bond to O is broken or made if it passes that length by 0.15 Å on both sides. Coordinates are in Å from the middle of the defect's anions, or from the O that has most of a lone hole, as are a form's distances to the chosen site and to other forms. The film's change leaves out any atom that is added or taken out, with its bonds.", "film's_making": "The film is modelled by 7 cubic, periodic and stoichiometric cells of 180 atoms, with no surface and no hydrogen of their own. A learned potential cooled each from a melt, at 30 K/ps from 1,900 to 700 K, at no pressure. Most compositions were cooled more slowly, but those like this one then tend to crystallise. 5 more of this film's cells were dropped for beginning to crystallise. r²SCAN relaxed the cells to zero pressure, though a cube keeps a shear stress of about 1 GPa, and aged them: it put a vacancy (neutral, and +2) or a proton at each O, or a hydride beside each metal atom, relaxed, undid that and relaxed again, and kept any form that was over 0.04 eV lower with no O–O or metal–metal bond. A wider search can still find lower ones. A sputtered or ALD film isn't made so, and its structure may differ.", "known_errors": "At 30 sites of ten such defects in three compositions, r²SCAN's search was repeated with up to twice the starts and other random shakes. Of their 55 forms, 51 kept their energy within 0.05 eV. The other four differed by 0.3 to 0.5 eV (20 to 35% of r²SCAN's mean gap), two each way, so a search can miss a lower form. In cells four times as large, relaxed again in r²SCAN at the lower cutoff and with no new search, 55 formation energies moved by 0.13 eV, and 39 levels by 0.12 (root mean squares; both about 9% of that gap). Those of charged added O, of two holes and of two trapped electrons moved by up to 0.5. At the same structures, 16 r²SCAN levels differed in VASP by 0.04 eV, and 47 formation energies by 0.08 (root mean squares; 3 and 6% of that gap).", "lab_check": "No energy or level of this defect in an amorphous film was compared with a measurement, so those and their trends with composition are unchecked. In crystals, the enthalpies of making ZnF₂ and GaF₃ from their metals' oxides and F₂, with O₂ given off, were compared with measured ones, at 298 K and with r²SCAN's harmonic modes. HSE06's were 2.5% off (0.05 eV for each F; a root mean square), within our bar of 0.2 eV, r²SCAN's and DD-PBE0's 3%, and HISS's 6%. HSE06's gap of amorphous InGaZnO₄ is 21% under measured ones, and DD-PBE0's and HISS's are 8 to 9% over.", "cell": {"atoms": "In72 O108", "side_Å": 13.46, "film's_density_g/cm³": 6.77}, "site": "cell 1, site 115, an O that was chosen at random, apart from its cell's others", "cell's_gap_eV": {"r²SCAN": 1.18, "HSE06": 2.13, "DD-PBE0": 2.75, "HISS": 3.08, "HSE06, relaxed": 2.22}, "calculated_static_permittivity_in_the_correction": 15.9, "charges": [{"charge": "−1", "starting_structures": "54", "it_is": "a fluoride ion", "its_anions": [{"atom": "F", "its_metals_(and_how_many_O_each_has)": "In at 2.29 Å (4 O), In at 2.31 Å (5 O), In at 2.35 Å (5 O)", "Bader_charge_e": -0.81}], "from_the_chosen_site_Å": 5.96, "film's_change": {"furthest_move": "O by 2.93 Å", "move_over_0.5_Å": "2 O and 2 In", "bonds_broken": "6 In–O", "bonds_made": "6 In–O"}, "atoms_within_3.5_Å_xyz": "F 0.00 0.00 0.00; In 1.34 -1.16 1.45; In -1.68 -0.84 -1.35; In 1.46 1.82 0.27; O -0.44 2.31 1.33; O -0.42 -1.20 2.51; O -0.21 -0.38 -2.80; O 1.64 0.77 2.19; O 1.51 -2.44 -0.16; O 2.71 0.53 -0.80; O -2.79 -0.97 0.55; In -1.45 2.75 -0.64; O -1.20 -2.86 -0.75; In -0.47 0.91 3.03; O -2.25 1.23 -1.97; O 0.53 3.01 -1.13; In 2.68 -1.41 -1.65; In -1.76 -2.68 1.32", "its_own_atoms'_wavenumbers_cm⁻¹": [290, 250, 215], "formation_energy_eV": {"r²SCAN": -3.01, "HSE06": -2.85, "DD-PBE0": -3.14, "HISS": -3.55, "HSE06, relaxed": -2.88}, "of_which_the_images'_correction_in_r²SCAN_eV": 0.06, "to_add_for_a_free_energy_eV": {"against": "1 bar of F₂", "100 °C": 0.31}}], "note_on_the_runs": "A run of rough relaxations has up to four, with the time of all and the steps of the longest.", "run_times": ["rough r²SCAN relaxations of a search, in our DFT code, 16 runs (180 to 181 atoms): 194 to 3,097 s each on 4 vCPUs (AMD EPYC, Intel Xeon).", "relaxations with a learned potential, and not DFT (181 atoms): 5 s on one shared H100.", "r²SCAN relaxation and single point, in our DFT code (181 atoms): 444 s on 8 vCPUs (Intel Xeon).", "single points in HSE06, DD-PBE0, HISS, with the search for lower states, in our DFT code (181 atoms): 52 s on one H100.", "HSE06 relaxation and single point, in our DFT code (181 atoms): 24 s on one H100.", "r²SCAN force constants by finite differences, in our DFT code (181 atoms): 386 s on 8 vCPUs (Intel Xeon).", "the molecule F₂ in each method, with its modes, in our DFT code (2 atoms): 136 s on 8 vCPUs (AMD EPYC).", "r²SCAN force constants by finite differences, in our DFT code (180 atoms): 11 s on one H200.", "rough r²SCAN relaxations of a search, in our DFT code (180 atoms): 10 s on one H200.", "r²SCAN relaxation and single point, in our DFT code (180 atoms): 13 s on one H200.", "single points in HSE06, DD-PBE0, HISS, with the search for lower states, in our DFT code (180 atoms): 41 s on one H200.", "HSE06 relaxation and single point, in our DFT code (180 atoms): 22 s on one H200.", "single points in r²SCAN, HSE06, DD-PBE0, HISS, with the search for lower states, in our DFT code (180 atoms): 135 s on one H200.", "single points in HSE06, with the search for lower states, in our DFT code (180 atoms): 39 s on one H200."]}